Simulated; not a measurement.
{"formula": "MgFe2CoC", "space_group": "P4/mmm", "property": "magnetocrystalline anisotropy and orbital moments", "method": {"name": "r²SCAN with spin–orbit coupling, by second variation with a local stand-in for r²SCAN's exchange–correlation kernel in the spins' response", "program": "dft", "known_error": "On 20 ferromagnetic metals in our tests, given their measured structures and orders, it had the measured easy direction for 15 and the anisotropy constant within a factor of two for 10, but another order can reverse its sign."}, "notes": ["Orbital moments are means over a site's atoms, within atomic spheres, in second variation, and positive where parallel to the atom's spin.", "The finest k-mesh has 2,744 points, with 74 empty bands and a smearing of 0.1 eV.", "The anisotropy is for 0 K, and includes the dipolar energy. We haven't tested the orbital moments against measurements.", "The remaining notes are on the crystal's structure and ground state.", "r²SCAN puts the magnetic metals Cr, Fe and Co too low in energy beside many of their compounds, so one that has been made can seem unstable, most of all where that element is among its competing phases.", "r²SCAN can give a metal moments that are too large, or that the real one lacks, and can choose the wrong order."], "caution": "Some of these results are doubtful; see the notes after them.", "structure": {"cell": {"a": 3.862, "c": 3.886}, "sites": [["Mg", "1a", 0, 0, 0], ["Fe", "2e", 0, 0.5, 0.5], ["Co", "1c", 0.5, 0.5, 0], ["C", "1d", 0.5, 0.5, 0.5]], "relaxed_in": "r²SCAN", "starting_structure": "a calculated one from the Alexandria database"}, "values": {"anisotropy_constant_MJ_per_m3": 0.82, "anisotropy_energy_meV_per_magnetic_atom": 0.099, "easy_axis": "[1 1 0.32]", "hard_axis": "[1 −1 0]", "direction_is_clear_of_the_k_point_error": true, "orbital_moments_μB": {"spins along [1 1 0.32]": {"Fe": 0.071, "Co": 0.065}, "spins along [−0.16 −0.16 1]": {"Fe": 0.047, "Co": 0.088}}}, "ground_state": {"method": "r²SCAN", "program": "dft", "energy_above_hull_meV_per_atom": 221, "magnetic_order": "antiferromagnetic"}, "notes_on_the_results": {"notes": ["In the calculated order, spins are opposed in half of the Fe–Fe pairs at 2.73 Å and in half of the Co–Fe pairs at 2.74 Å. The real crystal's pattern can be another.", "Spin–orbit coupling is added to the collinear state by second variation. In r²SCAN the spin moments within atomic spheres are Fe ±2.25, Co ±1.53 μB. The magnetic atoms are taken to be those of Fe and Co.", "The easiest direction is [1 1 0.32]. Spins along [−0.16 −0.16 1] cost 0.099 meV per magnetic atom more, and along [1 −1 0], the hardest, 0.150. The barrier between the first two is K = 0.82 MJ/m³, to within about 0.02 from the k-points and their smearing. The order has less symmetry than the crystal, and these directions are for one of its domains.", "In meV per magnetic atom, the energy along [−0.16 −0.16 1] less that along [1 1 0.32] is made of +0.150 from spin–orbit coupling in second variation and −0.051 from the dipolar fields of every atom's moment (without a sample's shape). Half the change in each element's spin–orbit energy is Mg +0.000, Fe +0.142, Co +0.005, C +0.000. That splits what two elements cause together equally between them, and would add up to the first part if second order were exact.", "The DFT code's own check of how the spins respond is poor here, so second variation may be far off a self-consistent result.", "The remaining notes are on the crystal's structure and ground state.", "In its magnetic order, a distortion strains the crystal by up to 2.8%, which is averaged out in the structure that is given."]}, "run_times": {"this_property": ["r²SCAN single point with force-theorem magnetic anisotropy, stopped by an error, 2 runs (10 atoms, 7×7×7 k-mesh, spin-polarised): 48 s and 95 s (14×14×14 k-mesh for the non-self-consistent bands) on 16 vCPUs (AMD EPYC).", "r²SCAN single point with force-theorem magnetic anisotropy, 2 runs (10 atoms, 7×7×7 k-mesh, spin-polarised): 2.6 min (14×14×14 k-mesh for the non-self-consistent bands) and 4.2 min on 16 vCPUs.", "pymatgen, Ewald sums of magnetic dipoles: 1 s on 4 vCPUs (AMD EPYC).", "Together these used 2.4 vCPU-hours."]}}